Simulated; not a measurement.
{"formula": "NaCa3Sb2H", "space_group": "Immm", "property": "refractive index and optical absorption", "method": {"name": "r²SCAN+rVV10 by independent particles, moved to HSE06's gap, without excitons, local fields, phonons or spin–orbit coupling", "program": "dft", "known_error": "In our tests on 54 crystals with direct gaps over 1.2 eV, it missed the refractive index measured below the gap by 3% on average, while Abbe numbers were about a quarter too high, and absorption near the edge was often only half the measured."}, "notes": ["If p, d or f levels of Sb form a band edge, spin–orbit coupling mixes them, which can shrink the spread between polarisations.", "The onsets share the error of HSE06's gap. In our tests on 150 semiconductors to which it gave 1 to 4 eV, HSE06 missed the measured gap by 0.3 eV on average, and was up to about 1 eV too narrow in ionic ones.", "Coordinates of k are in the reciprocal axes of the conventional cell.", "The remaining notes are on the crystal's structure and ground state.", "The gap in r²SCAN+rVV10 is typically 20 to 30% too narrow, by our tests."], "caution": "Some of these results are doubtful; see the notes after them.", "structure": {"cell": {"a": 4.527, "b": 4.672, "c": 16.687}, "sites": [["Na", "2a", 0, 0, 0], ["Ca", "2c", 0.5, 0.5, 0], ["Ca", "4j", 0.5, 0, 0.174], ["Sb", "4j", 0.5, 0, 0.3636], ["H", "2b", 0, 0.5, 0.5]], "relaxed_in": "r²SCAN+rVV10", "starting_structure": "a calculated one from the Alexandria database"}, "values": {"refractive_index_at_long_wavelengths": 2.76, "electronic_permittivity": 7.64, "refractive_index_at_589_nm": 3.28, "refractive_index_at_589_nm_by_polarisation": {"along a": 3.44, "along b": 3.24, "along c": 3.16}, "birefringence_at_long_wavelengths": 0.141, "birefringence_at_589_nm": 0.274, "abbe_number": null, "onset_of_direct_absorption_at_1_per_μm_eV": 1.91, "onset_above_band_gap_eV": 0.35, "onset_of_direct_absorption_at_10_per_μm_eV": 2.56, "direct_absorption_at_589_nm_per_μm": 3.0, "efficiency_of_an_ideal_solar_cell_0.5_μm_thick_by_direct_absorption_percent": 18.7}, "ground_state": {"method": "r²SCAN+rVV10", "program": "dft", "energy_above_hull_meV_per_atom": 3, "magnetic_order": "none"}, "notes_on_the_results": {"notes": ["Every transition is moved up by 0.35 eV, which makes the least direct gap 1.91 eV, as in HSE06. The band gap in HSE06 is 1.55 eV, and without phonons nothing is absorbed between the two.", "The transition across r²SCAN+rVV10's least direct gap, at the zone-boundary point k = (0, 0, 1), is allowed: its Kane energy 2|p|²/m is 3.37 eV, as a mean over polarisations (10 along a, 0.00 along b and 0.00 along c).", "Some polarisation reaches 1 per μm at 1.91 eV, and at 2.49 eV all of them do, a spread of 0.59 eV. By axis, it is first reached at 1.91 eV along a, 2.18 eV along b and 2.49 eV along c.", "Up to 9 eV, the mean ε₂, smoothed by 0.1 eV, has peaks of 12 at 3.5 eV and 13 at 4.4 eV.", "Light of 589 nm lies above the direct gap, so the index there is the real part of a complex one, which we haven't tested and which can change fast with the wavelength. The mean index rises by 0.4046 from 656 to 486 nm, for an Abbe number of 5.6, which doesn't count, since the crystal absorbs at or near those wavelengths.", "Sunlight (AM1.5G) offers 27.1 mA/cm² above the band gap of 1.55 eV, of which a film 500 nm thick on a mirror, with no reflection at its front, absorbs 16.3 by direct transitions. With only the radiative loss of a perfect absorber with that gap, a film's efficiency would be 18.7%. With so indirect a gap a real film also absorbs with a phonon's help, as silicon does, and could be far more efficient.", "Spin–orbit coupling, which is left out, narrows the least direct gap by 0.10 eV, and may move the onsets by as much."]}, "run_times": {"this_property": ["HSE06 single point with band energies (7 atoms, 128 k-points, bands at 2 k-points): 15 s on 16 vCPUs (AMD EPYC).", "r²SCAN+rVV10 single point with independent-particle optics (7 atoms, 120 k-points, 60-point k-mesh for the optics, 83 bands, k·p interpolation between the k-points): 58 s on 4 vCPUs (Intel Xeon).", "r²SCAN+rVV10 single point with independent-particle optics (7 atoms, 120 k-points, 1 k-point for the optics, 28 empty bands): 27 s on 4 vCPUs (Intel Xeon).", "Together these used 9.7 vCPU-minutes."]}}